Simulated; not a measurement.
{"material": "Er₃Si₅ on GaSb(110)", "family": "semiconductors under one contact", "design": {"semiconductor": "GaSb", "face": "(110)", "contact": "Er3Si5"}, "name": "Er₃Si₅ on GaSb(110)", "semiconductor": "GaSb", "semiconductor_face": "(110)", "contact": "Er3Si5", "contact_structure": "AlB₂ type with ordered vacancies", "contact_space_group": "P-62m", "spin": "none, so any magnetic order is left out", "terminating_element": null, "segregated_element": null, "method": "Periodic cells of alternating semiconductor and contact, each with two interfaces and its own orientation of the contact, which takes the strain. The learned potential PET-MAD chose each cell's endings and arrangement. Our DFT code then relaxed all but the semiconductor's middle in r²SCAN (PAW, 480 eV). A barrier joins r²SCAN's Fermi level to the bulk's HSE06 band edges through the electrostatic potential in that middle, with spin–orbit coupling in the valence edge. It and the interface energy are means of the cell's two interfaces. The interface energy is against the bulk semiconductor and the strained contact, whose strain energy is the learned potential's, at the chemical potentials given, which are in the middle of any range that is left free, and against the pure element for any added atoms. That with no reservoir has each cell at the potentials that favour it least, of those that the two crystals allow. A relaxation has settled once its forces are under 0.12 eV/Å and the next step promises under 0.03 eV, or once they are under 0.35 eV/Å and two steps have gained under 0.03 eV.", "check_against_measurements": {"summary": "The calculated electron barriers were compared with 84 published values, for cleanly laid metals and a few silicides on 16 semiconductors, and their difference between two semiconductors under one contact was 0.42 eV off (root mean square), or 0.38 eV without two partly finished cases. Diamond, SiC, GaN and ZnO were then set aside, as their barriers had been 0.6 to 1.2 eV off in separate checks of changing the contact, and on the other eleven it was 0.30 eV off, against 0.58 eV for predicting none, with barriers that were 0.16 eV too low on average, and nearly 0.4 eV on ZnS, ZnTe and CdTe. The difference between two contacts on one III–V crystal was worse than predicting none, and so was that between two nitrides or other such compounds on Si or Ge. On Ge, counting a later comparison, six of the seven contacts that were calculated under 0.35 eV measure 0.49 to 0.60. The ordered alloys, InAs, GaSb, AlSb, AlP, BP, BAs, BeTe, CdSe, the polar faces of CdS, compound contacts on any of these but Si and Ge, hole barriers, interface energies and the effect of changing the face are unchecked.", "properties": {"electron barrier": {"bar": "missed, with an error in a change of 0.42 eV, against a bar of 0.40 and 1.50 for predicting no change, once two partly finished cases are counted", "least_change_taken_as_resolved": "0.45 eV"}}, "failed": {"a barrier's change between two contacts on one III–V crystal": "an error in a change of 0.22 eV, against a bar of 0.40 and 0.17 for predicting no change", "a barrier's change between two nitrides or other such compounds on Si or Ge": "an error in a change of 0.36 eV, against a bar of 0.40 and 0.26 for predicting no change"}}, "known_limit": "Where our DFT code holds a lanthanide's 4f shell in the core, it uses pslibrary's PAW files with an added f projector. That projector was set by agreement with VASP, so a repeat in VASP isn't wholly independent.", "notes": ["the 4f electrons of Er are held in the core, as for a trivalent atom", "every interface is clean and at 0 K; the search lets the outer 3 to 4 Å of each crystal mix, which for a reactive metal can take up most or all of the contact, as that may be only 11 Å thick", "the search is short and can miss the lowest arrangement, and the barriers have no image lowering or band bending", "the k-mesh is shifted to leave out the zone's centre, so states at a band's very edge aren't sampled; a negative barrier means that the Fermi level lies in the band, and its size is rough", "VASP supplied the band edges' small steps from the k-mesh to the true extrema, and the spin–orbit shift", "the learned potential was given Y in place of Er"], "caution": "Some of these results are doubtful; see the notes after them.", "electron_barrier_eV": 0.07, "hole_barrier_eV": 0.46, "hse06_band_gap_eV": 0.54, "interface_energy_J_per_m2": -0.36, "interface_energy_with_no_reservoir_J_per_m2": 0.45, "values_are": "means over the cells", "cells_without_a_result": 0, "barrier_standard_error_eV": 0.1, "barrier_standard_error_is": "from the 0.14 eV by which such a contact's cells usually scatter", "chemical_potentials_against_the_elements_eV": {"Ga": -0.23, "Sb": -0.23, "Er": -0.93, "Si": -0.56}, "cells": [{"contact_face": "(10-10)", "contact_strains_percent": [5.3, -6.0], "area_angstrom2": 53.2, "formula": "Er16Ga22Sb22Si18", "electron_barrier_eV": 0.09, "hole_barrier_eV": 0.45, "interface_energy_J_per_m2": -0.39, "k_mesh": [4, 4, 1], "largest_force_eV_per_angstrom": 0.068, "relaxation_settled": true, "thickest_mixed_layer_angstrom": 0.1, "contact_atoms": 34, "contact_atoms_over_3.6_angstrom_from_the_semiconductors": 20, "structure_from_the_learned_potential": {"lattice_angstrom": [[4.336, 6.132, 0.0], [-4.336, 6.132, 0.0], [2.155, -3.083, 36.436]], "species": ["Er", "Er", "Si", "Si", "Si", "Si", "Er", "Er", "Ga", "Er", "Sb", "Sb", "Sb", "Ga", "Ga", "Ga", "Sb", "Ga", "Sb", "Sb", "Sb", "Ga", "Ga", "Sb", "Sb", "Ga", "Ga", "Sb", "Sb", "Ga", "Ga", "Sb", "Sb", "Ga", "Ga", "Sb", "Sb", "Ga", "Ga", "Sb", "Sb", "Ga", "Ga", "Sb", "Ga", "Sb", "Ga", "Ga", "Ga", "Sb", "Sb", "Sb", "Er", "Ga", "Er", "Er", "Si", "Si", "Si", "Si", "Er", "Er", "Er", "Er", "Si", "Si", "Si", "Si", "Er", "Er", "Si", "Si", "Si", "Si", "Si", "Si", "Er", "Er"], "cartesian_positions_angstrom": [[2.143, 7.612, -14.668], [-2.258, 7.635, -14.598], [-0.085, 3.379, -14.159], [-0.033, 9.436, -14.097], [-0.046, 11.807, -14.156], [-0.045, 5.755, -14.063], [2.142, 4.541, -12.451], [-2.211, 4.592, -12.443], [3.067, 7.561, -11.834], [0.127, 7.62, -11.696], [-2.927, 7.548, -11.531], [-0.022, 10.692, -9.979], [0.016, 4.832, -9.914], [-2.042, 2.968, -9.866], [2.111, 3.083, -9.592], [-0.023, 12.181, -7.656], [2.208, 7.695, -7.619], [0.02, 6.167, -7.593], [-2.207, 7.623, -7.523], [0.0, 10.731, -5.42], [0.0, 4.599, -5.42], [-2.168, 9.198, -5.42], [-2.168, 3.066, -5.42], [-2.168, 7.665, -3.252], [2.168, 7.665, -3.252], [0.0, 0.0, -3.252], [0.0, 6.132, -3.252], [0.0, 10.731, -1.084], [0.0, 4.599, -1.084], [-2.168, 9.198, -1.084], [-2.168, 3.066, -1.084], [-2.168, 7.665, 1.084], [2.168, 7.665, 1.084], [-4.336, 6.132, 1.084], [0.0, 6.132, 1.084], [0.0, 10.731, 3.252], [0.0, 4.599, 3.252], [2.168, 3.066, 3.252], [-2.168, 3.066, 3.252], [-2.168, 7.665, 5.42], [2.168, 7.665, 5.42], [-4.336, 6.132, 5.42], [0.0, 6.132, 5.42], [-0.048, 4.554, 7.523], [-2.155, 9.233, 7.594], [0.036, 10.755, 7.618], [2.14, 9.11, 7.658], [-0.076, 6.146, 9.59], [-4.223, 6.03, 9.861], [-2.168, 7.89, 9.909], [2.132, 7.618, 9.976], [-0.778, 4.473, 11.53], [2.277, 4.545, 11.697], [0.886, 10.638, 11.84], [-0.06, 1.52, 12.436], [-0.041, 7.601, 12.446], [-2.228, 8.811, 14.058], [2.108, 8.73, 14.154], [2.121, 6.36, 14.096], [-2.27, 6.434, 14.158], [-0.104, 4.557, 14.599], [-0.04, 10.664, 14.668], [-0.07, 7.594, 16.163], [-0.065, 1.471, 16.169], [-2.232, 3.401, 16.405], [2.092, 3.424, 16.363], [-2.239, 5.753, 16.596], [2.104, 5.741, 16.527], [-0.08, 10.565, 18.218], [-0.06, 4.447, 18.218], [2.104, 7.898, 18.217], [-2.233, 7.98, 18.216], [-2.239, 5.753, 19.843], [2.103, 5.739, 19.912], [-2.232, 3.401, 20.03], [2.092, 3.423, 20.072], [-0.065, 1.47, 20.263], [-0.069, 7.593, 20.269]]}, "structure_relaxed_in_r2scan": {"lattice_angstrom": [[4.336, 6.132, 0.0], [-4.336, 6.132, 0.0], [2.141, -3.091, 36.261]], "species": ["Er", "Er", "Si", "Si", "Si", "Si", "Er", "Er", "Ga", "Er", "Sb", "Sb", "Sb", "Ga", "Ga", "Ga", "Sb", "Ga", "Sb", "Sb", "Sb", "Ga", "Ga", "Sb", "Sb", "Ga", "Ga", "Sb", "Sb", "Ga", "Ga", "Sb", "Sb", "Ga", "Ga", "Sb", "Sb", "Ga", "Ga", "Sb", "Sb", "Ga", "Ga", "Sb", "Ga", "Sb", "Ga", "Ga", "Ga", "Sb", "Sb", "Sb", "Er", "Ga", "Er", "Er", "Si", "Si", "Si", "Si", "Er", "Er", "Er", "Er", "Si", "Si", "Si", "Si", "Er", "Er", "Si", "Si", "Si", "Si", "Si", "Si", "Er", "Er"], "cartesian_positions_angstrom": [[2.168, 7.619, -14.604], [-2.223, 7.646, -14.572], [-0.066, 3.379, -14.138], [-0.008, 9.427, -14.041], [-0.026, 11.807, -14.105], [-0.022, 5.755, -14.011], [2.153, 4.526, -12.443], [-2.189, 4.553, -12.434], [3.014, 7.455, -11.733], [0.135, 7.604, -11.681], [-2.901, 7.53, -11.55], [-0.021, 10.699, -10.019], [-0.002, 4.822, -9.925], [-2.07, 2.928, -9.859], [2.09, 3.087, -9.612], [-0.028, 12.165, -7.683], [2.201, 7.691, -7.599], [0.01, 6.165, -7.611], [-2.216, 7.638, -7.538], [0.0, 10.731, -5.42], [0.0, 4.599, -5.42], [-2.168, 9.198, -5.42], [-2.168, 3.066, -5.42], [-2.168, 7.665, -3.252], [2.168, 7.665, -3.252], [0.0, 0.0, -3.252], [0.0, 6.132, -3.252], [0.0, 10.731, -1.084], [0.0, 4.599, -1.084], [-2.168, 9.198, -1.084], [-2.168, 3.066, -1.084], [-2.168, 7.665, 1.084], [2.168, 7.665, 1.084], [-4.336, 6.132, 1.084], [0.0, 6.132, 1.084], [0.0, 10.731, 3.252], [0.0, 4.599, 3.252], [2.168, 3.066, 3.252], [-2.168, 3.066, 3.252], [-2.168, 7.665, 5.42], [2.168, 7.665, 5.42], [-4.336, 6.132, 5.42], [0.0, 6.132, 5.42], [-0.055, 4.572, 7.547], [-2.165, 9.227, 7.621], [0.027, 10.758, 7.611], [2.132, 9.094, 7.693], [-0.093, 6.147, 9.631], [-4.254, 5.99, 9.881], [-2.184, 7.886, 9.942], [2.132, 7.626, 10.041], [-0.749, 4.461, 11.58], [2.284, 4.523, 11.72], [0.829, 10.513, 11.762], [-0.045, 1.476, 12.469], [-0.032, 7.579, 12.48], [-2.212, 8.804, 14.052], [2.121, 8.721, 14.154], [2.143, 6.342, 14.084], [-2.257, 6.428, 14.182], [-0.077, 4.562, 14.613], [-0.022, 10.665, 14.647], [-0.057, 7.61, 16.089], [-0.056, 1.489, 16.084], [-2.216, 3.429, 16.36], [2.104, 3.44, 16.333], [-2.227, 5.782, 16.58], [2.117, 5.76, 16.521], [-0.051, 10.535, 18.158], [-0.059, 4.421, 18.157], [2.11, 7.981, 18.158], [-2.22, 7.993, 18.157], [-2.23, 5.777, 19.734], [2.113, 5.758, 19.794], [-2.219, 3.425, 19.954], [2.103, 3.438, 19.98], [-0.057, 1.486, 20.228], [-0.061, 7.605, 20.224]]}}, {"contact_face": "(10-10)", "contact_strains_percent": [5.3, -6.0], "area_angstrom2": 53.2, "formula": "Er17Ga23Sb23Si18", "electron_barrier_eV": 0.06, "hole_barrier_eV": 0.48, "interface_energy_J_per_m2": -0.33, "k_mesh": [4, 4, 1], "largest_force_eV_per_angstrom": 0.076, "relaxation_settled": true, "thickest_mixed_layer_angstrom": 0.1, "contact_atoms": 35, "contact_atoms_over_3.6_angstrom_from_the_semiconductors": 24, "structure_from_the_learned_potential": {"lattice_angstrom": [[4.336, 6.132, 0.0], [-4.336, 6.132, 0.0], [0.054, 0.087, 38.409]], "species": ["Er", "Er", "Si", "Si", "Si", "Si", "Er", "Er", "Ga", "Er", "Sb", "Sb", "Sb", "Ga", "Ga", "Ga", "Sb", "Ga", "Sb", "Sb", "Sb", "Ga", "Ga", "Sb", "Sb", "Ga", "Ga", "Sb", "Sb", "Ga", "Ga", "Sb", "Sb", "Ga", "Ga", "Sb", "Sb", "Ga", "Ga", "Sb", "Sb", "Ga", "Ga", "Ga", "Ga", "Sb", "Sb", "Ga", "Ga", "Sb", "Sb", "Ga", "Ga", "Sb", "Sb", "Er", "Er", "Er", "Er", "Si", "Si", "Si", "Si", "Er", "Er", "Er", "Er", "Si", "Si", "Si", "Si", "Er", "Er", "Si", "Si", "Si", "Si", "Si", "Si", "Er", "Er"], "cartesian_positions_angstrom": [[2.135, 7.555, -14.667], [-2.249, 7.591, -14.598], [-0.046, 11.796, -14.247], [-0.051, 5.742, -14.123], [-0.027, 9.436, -14.041], [-0.086, 3.351, -14.05], [2.153, 4.555, -12.456], [-2.221, 4.606, -12.443], [3.056, 7.576, -11.839], [0.117, 7.606, -11.695], [-2.938, 7.55, -11.534], [-0.02, 10.689, -9.979], [0.015, 4.83, -9.919], [-2.043, 2.97, -9.867], [2.109, 3.083, -9.598], [-0.023, 12.176, -7.656], [2.206, 7.69, -7.622], [0.02, 6.161, -7.597], [-2.206, 7.62, -7.527], [0.0, 10.731, -5.42], [0.0, 4.599, -5.42], [-2.168, 9.198, -5.42], [-2.168, 3.066, -5.42], [-2.168, 7.665, -3.252], [2.168, 7.665, -3.252], [0.0, 0.0, -3.252], [0.0, 6.132, -3.252], [0.0, 10.731, -1.084], [0.0, 4.599, -1.084], [-2.168, 9.198, -1.084], [-2.168, 3.066, -1.084], [-2.168, 7.665, 1.084], [2.168, 7.665, 1.084], [-4.336, 6.132, 1.084], [0.0, 6.132, 1.084], [0.0, 10.731, 3.252], [0.0, 4.599, 3.252], [2.168, 3.066, 3.252], [-2.168, 3.066, 3.252], [-2.168, 7.665, 5.42], [2.168, 7.665, 5.42], [-4.336, 6.132, 5.42], [0.0, 6.132, 5.42], [2.164, 9.212, 7.569], [-2.172, 9.211, 7.57], [-0.005, 10.736, 7.604], [-0.004, 4.604, 7.605], [-0.0, 6.133, 9.772], [-0.0, 12.265, 9.77], [-2.169, 7.708, 9.778], [2.167, 7.708, 9.777], [-2.17, 9.066, 12.07], [2.164, 9.066, 12.07], [-0.008, 10.897, 12.1], [-0.008, 4.765, 12.102], [-0.006, 7.669, 13.739], [-0.006, 1.538, 13.735], [2.16, 4.643, 14.491], [-2.176, 4.642, 14.491], [-0.006, 9.55, 16.025], [-0.006, 3.416, 16.025], [-0.006, 5.831, 16.108], [-0.006, 11.966, 16.102], [-2.174, 7.662, 16.618], [2.163, 7.662, 16.617], [-2.176, 4.599, 18.158], [2.169, 4.599, 18.16], [-0.005, 8.781, 18.344], [-0.003, 2.655, 18.345], [-0.003, 6.443, 18.529], [-0.001, 0.316, 18.524], [2.163, 7.762, 20.184], [-2.172, 7.764, 20.194], [0.0, 10.351, 20.197], [-0.001, 4.244, 20.187], [-0.003, 6.45, 21.868], [0.001, 0.31, 21.789], [-0.001, 8.768, 22.049], [-0.005, 2.662, 22.054], [2.168, 4.592, 22.236], [-2.168, 4.602, 22.234]]}, "structure_relaxed_in_r2scan": {"lattice_angstrom": [[4.336, 6.132, 0.0], [-4.336, 6.132, 0.0], [0.04, 0.102, 38.227]], "species": ["Er", "Er", "Si", "Si", "Si", "Si", "Er", "Er", "Ga", "Er", "Sb", "Sb", "Sb", "Ga", "Ga", "Ga", "Sb", "Ga", "Sb", "Sb", "Sb", "Ga", "Ga", "Sb", "Sb", "Ga", "Ga", "Sb", "Sb", "Ga", "Ga", "Sb", "Sb", "Ga", "Ga", "Sb", "Sb", "Ga", "Ga", "Sb", "Sb", "Ga", "Ga", "Ga", "Ga", "Sb", "Sb", "Ga", "Ga", "Sb", "Sb", "Ga", "Ga", "Sb", "Sb", "Er", "Er", "Er", "Er", "Si", "Si", "Si", "Si", "Er", "Er", "Er", "Er", "Si", "Si", "Si", "Si", "Er", "Er", "Si", "Si", "Si", "Si", "Si", "Si", "Er", "Er"], "cartesian_positions_angstrom": [[2.15, 7.529, -14.618], [-2.221, 7.57, -14.572], [-0.028, 11.781, -14.215], [-0.038, 5.731, -14.063], [-0.001, 9.411, -13.967], [-0.082, 3.337, -14.006], [2.172, 4.551, -12.452], [-2.219, 4.586, -12.435], [3.033, 7.522, -11.778], [0.128, 7.574, -11.671], [-2.903, 7.543, -11.544], [-0.022, 10.706, -10.01], [-0.007, 4.821, -9.92], [-2.078, 2.942, -9.866], [2.091, 3.1, -9.609], [-0.028, 12.167, -7.681], [2.203, 7.695, -7.607], [0.01, 6.169, -7.611], [-2.217, 7.641, -7.539], [0.0, 10.731, -5.42], [0.0, 4.599, -5.42], [-2.168, 9.198, -5.42], [-2.168, 3.066, -5.42], [-2.168, 7.665, -3.252], [2.168, 7.665, -3.252], [0.0, 0.0, -3.252], [0.0, 6.132, -3.252], [0.0, 10.731, -1.084], [0.0, 4.599, -1.084], [-2.168, 9.198, -1.084], [-2.168, 3.066, -1.084], [-2.168, 7.665, 1.084], [2.168, 7.665, 1.084], [-4.336, 6.132, 1.084], [0.0, 6.132, 1.084], [0.0, 10.731, 3.252], [0.0, 4.599, 3.252], [2.168, 3.066, 3.252], [-2.168, 3.066, 3.252], [-2.168, 7.665, 5.42], [2.168, 7.665, 5.42], [-4.336, 6.132, 5.42], [0.0, 6.132, 5.42], [2.169, 9.198, 7.597], [-2.17, 9.197, 7.597], [-0.001, 10.735, 7.595], [-0.0, 4.607, 7.597], [0.0, 6.122, 9.794], [-0.0, 12.246, 9.795], [-2.172, 7.704, 9.814], [2.171, 7.704, 9.815], [-2.17, 9.068, 12.128], [2.165, 9.078, 12.123], [-0.003, 10.92, 12.146], [-0.002, 4.787, 12.134], [0.004, 7.686, 13.742], [-0.01, 1.548, 13.73], [2.164, 4.671, 14.518], [-2.17, 4.676, 14.516], [-0.001, 9.538, 15.986], [-0.002, 3.409, 15.994], [-0.002, 5.838, 16.082], [-0.002, 11.961, 16.087], [-2.17, 7.645, 16.619], [2.166, 7.646, 16.621], [-2.173, 4.583, 18.07], [2.167, 4.585, 18.065], [-0.005, 8.772, 18.286], [-0.001, 2.642, 18.29], [-0.002, 6.431, 18.539], [-0.002, 0.306, 18.52], [2.168, 7.797, 20.116], [-2.17, 7.804, 20.123], [-0.001, 10.307, 20.122], [-0.001, 4.18, 20.112], [-0.003, 6.449, 21.755], [0.004, 0.291, 21.658], [0.0, 8.764, 21.974], [-0.004, 2.634, 21.966], [2.16, 4.576, 22.177], [-2.16, 4.59, 22.178]]}}], "notes_on_the_results": {"notes": ["at electron barriers under 0.20 eV the Fermi level is inside r²SCAN's own conduction band, whose electrons may hold the barrier up", "a negative interface energy may mean that the two crystals gain by reacting, or may come from where a free chemical potential was put in its range. The barrier is that of the arrangements found, and another search could give a different one", "the search could add or remove atoms at the chemical potentials given, as if from a reservoir, and the interface energy includes what that gained; had the two crystals been their only source, with pure elements left over, the same cells would give 0.45 J/m², or less if those elements reacted in turn", "the calculated gap is 0.2 to 0.4 eV narrower than the measured one"]}, "run_times": ["structure search with the learned potential PET-MAD, 5 runs (78 to 135 atoms): 331 to 852 s each on 16 vCPUs (AMD EPYC, Intel Xeon).", "r²SCAN relaxation in our DFT code, 2 runs (78 to 81 atoms): 46 to 57 s each on 16 vCPUs (AMD EPYC).", "r²SCAN single point in our DFT code (78 atoms): 216 s on 16 vCPUs (AMD EPYC).", "r²SCAN single point in our DFT code (81 atoms): 230 s on 16 vCPUs (AMD EPYC)."]}